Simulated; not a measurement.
{"formula": "LaRu2Ge2", "space_group": "I4/mmm", "property": "surface energy and work function", "of": {"face": "(0 0 1)", "termination": "half a plane of La, with Ge at 1.39 Å beneath it as cut"}, "method": {"name": "r²SCAN on a slab", "program": "dft", "known_error": "In our r²SCAN tests, work functions were 0.2 eV too low on average and up to 0.7 (37 faces of 16 crystals), and five elements' mean surface energies within 21% of measurement; compounds' are untested."}, "notes": ["The surface stress is rough: in our test on one face of a metal, it went from 0.8 to 1.9 N/m with the mesh and the thickness.", "The cut leaves half of one plane on each side, and a face that ends in a whole plane can have very different values.", "The cut breaks 21.5 La–Ge (3.35 Å), 21.5 La–Ru (3.33 Å) and 5.4 Ge–Ge (2.79 Å) bonds per nm², for the two new faces together.", "The slab is bare and stoichiometric. A learned potential (PET-OMat) chose its cut and starting positions, from which r²SCAN relaxed it. A reconstruction may have been missed, and no other thickness was tried."], "structure": {"cell": {"a": 4.309, "c": 10.135}, "sites": [["La", "2a", 0, 0, 0], ["Ru", "4d", 0, 0.5, 0.25], ["Ge", "4e", 0, 0, 0.3625]], "relaxed_in": "r²SCAN", "starting_structure": "a calculated one from the Materials Project", "slab": {"atoms": 30, "thickness_A": 15.2, "surface_cell": {"a": 6.09, "b": 6.09, "gamma": 90.0}}}, "values": {"surface_energy_J_per_m2": 1.15, "work_function_eV": 2.25, "tensile_surface_stress_averaged_over_directions_N_per_m": 0.4, "outer_atoms_move_out_from_slab_middle_A": {"La": -0.48}}, "ground_state": {"method": "r²SCAN", "program": "dft", "energy_above_hull_meV_per_atom": 0, "magnetic_order": "none"}, "notes_on_the_results": {"notes": ["Another cut of this face gives 1.28 J/m², as the mean of its two sides."]}, "run_times": {"this_property": ["The learned potential PET-OMat, first guess at the structure, which DFT may not use (5 atoms): 7 s on 4 vCPUs (AMD EPYC).", "The learned potential PET-OMat, screening and relaxations of candidate slabs, 3 runs (at most 112 atoms): from 34 s (1 face) to 1.9 min (12 faces) on 16 vCPUs (AMD EPYC), summing to 3.2 min.", "r²SCAN relaxation in a fixed cell (15 atoms, 81 k-points, cell with vacuum, 5 steps): 60 s on 4 vCPUs (Intel Xeon Platinum 8488C).", "r²SCAN relaxation in a fixed cell, 4 runs (cell with vacuum): from 30 s (30 atoms, 36 k-points, 5 steps) to 79 s (40 atoms, 36 k-points, 6 steps) on 16 vCPUs (AMD EPYC), summing to 3.5 min.", "r²SCAN single point, 6 runs: from 14 s (5 atoms, 13×13×13 k-mesh) to 74 s (30 atoms, 81 k-points, cell with vacuum) on 4 vCPUs, summing to 5.2 min.", "r²SCAN single point, 4 runs: from 21 s (20 atoms, 169 k-points, cell with vacuum) to 55 s (40 atoms, 65 k-points, cell with vacuum) on 16 vCPUs (AMD EPYC), summing to 2.5 min.", "Together these used 2.9 vCPU-hours.", "These runs were for 5 cuts of its faces together."]}}